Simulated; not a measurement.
{"formula": "Re3N", "space_group": "P-6m2", "property": "plasma frequency and Fermi velocity", "method": {"name": "r²SCAN", "program": "The DFT code and BoltzTraP2 26.3.1", "known_error": "In our tests on 28 metals, its plasma frequencies missed the measured ones by 13% in the median and were mostly too high, most of all in the magnets Fe and FeSn, at 1.7 and 2.6 times the measured."}, "notes": ["BoltzTraP2 interpolated the bands from 280 irreducible k-points. The sums over the Fermi surface are at 300 K, without spin–orbit coupling. The plasma frequency is Drude's, unscreened. All electrons are taken to have one mean free path λ, which isn't calculated. Correlations that make electrons heavier are left out."], "structure": {"cell": {"a": 2.813, "c": 7.131}, "sites": [["Re", "1a", 0, 0, 0], ["Re", "2h", "1/3", "2/3", 0.3014], ["N", "1b", 0, 0, 0.5]], "relaxed_in": "r²SCAN", "starting_structure": "a calculated one from the Materials Project"}, "values": {"plasma_frequency_eV": 6.29, "rms_fermi_velocity_1e5_m_per_s": 6.7, "resistivity_times_mean_free_path_1e-16_ohm_m2": 8.48, "lowest_plasma_frequency_eV": 5.74, "highest_plasma_frequency_eV": 7.27, "resistivity_times_mean_free_path_along_best_axis_1e-16_ohm_m2": 6.2, "resistivity_times_mean_free_path_along_worst_axis_1e-16_ohm_m2": 10.4}, "ground_state": {"method": "r²SCAN", "program": "dft", "energy_above_hull_meV_per_atom": 0, "magnetic_order": "none"}, "notes_on_the_results": {"notes": ["The plasma frequency is 5.74 eV in the ab plane and 7.27 along c, with a root mean square of 6.29. On their own k-mesh, these sums have 0.41 states per eV and atom at the Fermi level.", "The resistivity times λ is 10.4 × 10⁻¹⁶ Ω m² in the ab plane and 6.20 along c, with a harmonic mean of 8.48."]}, "run_times": {"this_property": ["r²SCAN single point with band energies, 3 runs (4 atoms, 1,176 k-points): from 9 s (bands at 120 k-points) to 10 s (bands at 320 k-points) on 4 vCPUs (AMD EPYC), summing to 29 s.", "BoltzTraP2, band interpolation and Boltzmann transport, 2 runs (4 atoms, 5 bands): 10 s (120 irreducible k-points) and 14 s (280 irreducible k-points) on 4 vCPUs (AMD EPYC).", "Together these used 3.5 vCPU-minutes."]}}